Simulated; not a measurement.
{"formula": "LiIO3", "space_group": "P6_3", "property": "the electronic and static permittivities, Born charges and optical vibrations at Γ", "method": {"name": "the dielectric response, starting from the crystal as relaxed in LDA", "program": "our DFT code", "run_in": "LDA", "as_run": ["Our DFT code calculated the response to a field and the vibrations at Γ by perturbation theory in LDA, for the relaxed crystal."], "by_quantity": ["birefringence: LDA, of the electrons alone, at long wavelengths; in size", "refractive index: LDA, of the electrons alone, at long wavelengths"], "in_general": "Perturbation theory gives the electronic permittivity and, except in most magnets, the Born charges. Where it can't take the ground state's functional, another stands in. Harmonic vibrations give the ions' part. Against measurements, r²SCAN's electronic permittivity was typically 5% off (HSE06's 2%), at worst 31% high or 66% low, and the top frequency 3%. Across 120 crystals, r²SCAN's static permittivity was typically 4% off below 20, and 21% above. Our DFT code gives the electrons' response and force constants. A repeat uses VASP. Our own scripts take slopes where runs give only forces or Berry phases, impose symmetry and sum rules, find the modes, and apply Gonze and Lee's formulas."}, "notes": ["Our DFT code calculated the response to a field and the vibrations at Γ by perturbation theory in LDA, for the relaxed crystal."], "structure": {"cell": {"a": 5.317, "c": 4.899}, "sites": [["Li", "2a", 0, 0, 0], ["I", "2b", "1/3", "2/3", 0.06], ["O", "6c", 0.074, 0.7358, 0.2431]], "relaxed_in": "LDA", "starting_structure": "a measured one from the Crystallography Open Database"}, "values": {"electronic_permittivity": 4.35, "static_permittivity": 9.7, "refractive_index": 2.086, "birefringence": 0.128, "lowest_optical_vibration_at_Γ_in_cm⁻¹": 130, "highest_vibration_at_Γ_without_the_longitudinal_shift_in_cm⁻¹": 784, "highest_vibration_at_Γ_with_the_longitudinal_shift_in_cm⁻¹": 806}, "notes_on_the_results": {"notes": ["Electronic permittivity ε∞, with the ions held: 4.53 in the plane of a and b and 4.00 along c, with a mean of 4.35. Well below the gap and above the vibrations, the mean gives a refractive index of 2.086, and the birefringence is 0.128, with the lower index for a field along c.", "Born charges in e, as means over directions: Li +1.29 (principal values +1.07, +1.41 and +1.41), I +4.23, O −1.84 (principal values −3.10, −1.47 and −0.95). For a shift and a field along c they are +1.07, +3.87 and −1.65.", "Static permittivity, with the ions free and the cell held: 10.3 in the plane of a and b and 8.41 along c, with a mean of 9.70. Of the 5.35 that the ions add to the mean, 1.53 comes from the vibration at 329 cm⁻¹ (kinetic energy 89% O), 1.27 from that at 379 cm⁻¹ (93% Li) and 1.20 from that at 348 cm⁻¹ (65% O and 26% Li). The lowest vibration that adds 0.1 or more is at 192 cm⁻¹ (94% O), and adds 0.10. The polar vibrations' mean frequency, weighted by what each adds and taken over inverse squares, is 345 cm⁻¹.", "Optical vibrations at Γ, without the longitudinal shift, run from 130 to 784 cm⁻¹, and number 27. The lowest one's kinetic energy is 70% I and 26% O, and the highest one's 93% O. With the field that a long polar wave brings, the highest frequency in any direction is 806 cm⁻¹, and that vibration's kinetic energy is 85% O and 13% I."]}, "run_times": {"this_calculation": ["Our DFT code, LDA DFPT Γ-point phonons, permittivity and Born charges with their ground state (10 atoms, 5×5×5 k-mesh, 6×6×6 k-mesh for the field's response in a reduced basis, 10×10×10 k-mesh for the sum of the electric susceptibility): 49 s on 16 vCPUs (Intel Xeon)."]}}